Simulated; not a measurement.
{"formula": "C19H15N3OS", "space_group": "P2_1", "property": "spin–orbit splittings at the band edges", "method": {"name": "r²SCAN with spin–orbit coupling", "program": "dft", "known_error": "In our tests on 11 semiconductors with no atom heavier than tellurium, r²SCAN's split-off energies were typically 5% under the measured ones (in Carrier and Wei, arXiv:cond-mat/0403409), while its gaps are usually too narrow, and its spin splittings have had only one test against measurement (Sakano et al., arXiv:1205.3005)."}, "notes": ["The bands, and so the gap, were made self-consistent with spin–orbit coupling, with no atom moved.", "Coordinates of k are in the reciprocal axes of the conventional cell.", "The remaining notes are on the crystal's structure and ground state.", "In a crystal of molecules, the gap in r²SCAN+rVV10 was typically 35 to 45% narrower than by G₀W₀ in our tests."], "structure": {"cell": {"a": 9.704, "b": 8.157, "c": 10.859, "beta": 112.69}, "sites": [["C", "2a", 0.0101, 0, 0.3683], ["C", "2a", 0.0366, 0.0551, 0.2583], ["C", "2a", 0.0302, 0.7444, 0.9414], ["C", "2a", 0.0456, 0.6864, 0.8176], ["C", "2a", 0.0972, 0.5762, 0.5959], ["C", "2a", 0.1158, 0.2314, 0.0434], ["C", "2a", 0.1146, 0.225, 0.9188], ["C", "2a", 0.1542, 0.7612, 0.7814], ["C", "2a", 0.1791, 0.7077, 0.6705], ["C", "2a", 0.2037, 0.1659, 0.7422], ["C", "2a", 0.2357, 0.2237, 0.8723], ["C", "2a", 0.2381, 0.5982, 0.3149], ["C", "2a", 0.2828, 0.346, 0.2509], ["C", "2a", 0.3133, 0.1591, 0.6901], ["C", "2a", 0.356, 0.0892, 0.1933], ["C", "2a", 0.3806, 0.2811, 0.9468], ["C", "2a", 0.4381, 0.0905, 0.3441], ["C", "2a", 0.4577, 0.2107, 0.7673], ["C", "2a", 0.4906, 0.2721, 0.8953], ["H", "2a", 0.0035, 0.2173, 0.8413], ["H", "2a", 0.0726, 0.8958, 0.4242], ["H", "2a", 0.1158, -0.0103, 0.2285], ["H", "2a", 0.1185, 0.5328, 0.5106], ["H", "2a", 0.091, 0.1258, 0.6826], ["H", "2a", 0.2169, 0.8631, 0.8405], ["H", "2a", 0.2613, 0.7683, 0.6413], ["H", "2a", 0.2962, 0.9748, 0.1579], ["H", "2a", 0.2859, 0.1142, 0.5893], ["H", "2a", 0.4061, 0.3367, 0.0437], ["H", "2a", 0.3795, 0.0195, 0.3939], ["H", "2a", 0.4337, 0.108, 0.1437], ["H", "2a", 0.3967, 0.812, 0.0457], ["H", "2a", 0.4558, 0.7064, 0.2727], ["H", "2a", 0.4476, 0.5467, 0.6249], ["O", "2a", 0.1382, 0.8022, 0.0327], ["N", "2a", 0.2034, 0.4812, 0.2266], ["N", "2a", 0.2475, 0.224, 0.161], ["N", "2a", 0.2601, 0.7121, 0.3857], ["S", "2a", 0.4417, 0.3048, 0.3931]], "relaxed_in": "r²SCAN+rVV10", "starting_structure": "a measured one from the Crystallography Open Database"}, "values": {"r²SCAN_gap_without_the_coupling_eV": 2.63, "r²SCAN_gap_with_the_coupling_eV": 2.63, "valence_top_at": "zone-boundary point k = (0.5, 0, 0)", "conduction_bottom_at": "zone-boundary point k = (0.5, 0, 0)", "valence_spin_splitting_meV": 0, "valence_spin_splitting_coefficient_α_eV_Å": "under 0.05", "conduction_spin_splitting_meV": 0, "conduction_spin_splitting_coefficient_α_eV_Å": "under 0.05"}, "ground_state": {"method": "r²SCAN+rVV10", "program": "dft", "energy_above_hull_meV_per_atom": 248, "magnetic_order": "none"}, "notes_on_the_results": {"notes": ["Without the coupling, neither edge is a threefold level that lies clear of the other bands, so no split-off energy is given.", "Spins at the valence edge: the band's two branches lie within 1 meV of each other. Near the zone-boundary point k = (0.5, 0, 0) they have no splitting that is linear in k, or one with a coefficient under 0.05 eV Å.", "Spins at the conduction edge: the band's two branches lie within 1 meV of each other. Near the zone-boundary point k = (0.5, 0, 0) they have no splitting that is linear in k, or one with a coefficient under 0.05 eV Å.", "The remaining notes are on the crystal's structure and ground state.", "Its volume ends 5% smaller than in the measured structure from which it began. The calculation leaves out thermal and zero-point expansion."]}, "run_times": {"this_property": ["r²SCAN single point, 2 runs (78 atoms): 17 s (18 k-points) and 61 s (60 k-points) on 16 vCPUs (Intel Xeon).", "r²SCAN single point with band energies, 3 runs (78 atoms, 18 k-points): from 19 s (bands at 18 k-points) to 94 s (bands at 60 k-points) on 16 vCPUs, summing to 2.4 min.", "r²SCAN+SOC single point with band energies (78 atoms, 18 k-points, with a search for the band edges over many further k-points): 7.9 min on 16 vCPUs (Intel Xeon).", "Together these used 3.1 vCPU-hours."]}}